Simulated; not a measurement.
{"formula": "KCeUS4", "space_group": "Imma", "property": "refractive index and optical absorption", "method": {"name": "r²SCAN+rVV10 by independent particles, moved to HSE06's gap, without excitons, local fields, phonons or spin–orbit coupling", "program": "dft", "known_error": "In our test on PbTe, whose gap spin–orbit coupling nearly closes, this method falsely made it a solar cell of 28% efficiency."}, "notes": ["Spin–orbit coupling, which is left out, splits a partly filled f shell, and may change the gap and this spectrum markedly.", "The onsets share the error of HSE06's gap. We have no test on such magnets, and in our tests on four magnetic dioxides of actinides HSE06 missed the measured gap by 0.3 eV on average.", "Coordinates of k are in the reciprocal axes of the conventional cell.", "The remaining notes are on the crystal's structure and ground state.", "r²SCAN leaves the 4f electron of trivalent Ce at the Fermi level, which can make an insulator a metal. A partly filled 4f shell has several states in r²SCAN, and a calculation can end in one that is up to 0.1 eV per atom above the lowest.", "A partly filled 5f shell has several states in r²SCAN, and a calculation can end in one that is up to 0.1 eV per atom above the lowest, with another gap and another ranking of the magnetic orders.", "The ground state's moments on uranium are the spins alone, without the orbital moments that spin–orbit coupling brings. The real moments on uranium, and their order, may be quite different, or they may vanish.", "r²SCAN puts the filled 5f levels of uranium too high and the empty ones too low, so the real gap may be much wider than r²SCAN's.", "With spin–orbit coupling a gap in r²SCAN+rVV10 is usually too narrow, so it needn't be nearer the real one than the gap without.", "r²SCAN+rVV10 can choose the wrong magnetic order, or give one to a crystal that really has none."], "caution": "Some of these results are doubtful; see the notes after them.", "structure": {"cell": {"a": 8.396, "b": 8.626, "c": 11.968}, "sites": [["K", "4e", 0, 0.25, 0.6274], ["Ce", "4a", 0, 0, 0], ["U", "4c", 0.25, 0.25, 0.25], ["S", "8h", 0, 0.0448, 0.2385], ["S", "8i", 0.2208, 0.25, 0.0257]], "relaxed_in": "r²SCAN+rVV10", "starting_structure": "a calculated one from the Alexandria database"}, "values": {"refractive_index_at_long_wavelengths": 2.04, "electronic_permittivity": 4.18, "refractive_index_at_589_nm": 2.12, "refractive_index_at_589_nm_by_polarisation": {"along a": 2.19, "along b": 2.07, "along c": 2.1}, "birefringence_at_long_wavelengths": 0.087, "birefringence_at_589_nm": 0.125, "abbe_number": null, "onset_of_direct_absorption_at_1_per_μm_eV": 2.56, "onset_above_band_gap_eV": 0.14, "onset_of_direct_absorption_at_10_per_μm_eV": 3.27, "direct_absorption_at_589_nm_per_μm": 0, "efficiency_of_an_ideal_solar_cell_0.5_μm_thick_by_direct_absorption_percent": 7.8}, "ground_state": {"method": "r²SCAN+rVV10", "program": "dft", "energy_above_hull_meV_per_atom": 109, "magnetic_order": "ferrimagnetic", "kind_of_order_is_decided_in_this_method": false}, "notes_on_the_results": {"notes": ["Spin–orbit coupling takes much of r²SCAN+rVV10's gap, so this spectrum, which lacks it, may be far from the real one.", "Every transition is moved up by 2.31 eV, which makes the least direct gap 2.51 eV, as in HSE06. The band gap in HSE06 is 2.42 eV, and without phonons nothing is absorbed between the two.", "The transition across r²SCAN+rVV10's least direct gap, at the zone-boundary point k = (0, 0, 1), is forbidden or nearly so: its Kane energy 2|p|²/m is under 0.01 eV. No transition at that point up to 3.0 eV higher has a mean Kane energy of 1 eV.", "Some polarisation reaches 1 per μm at 2.53 eV, and at 2.63 eV all of them do, a spread of 0.10 eV. By axis, it is first reached at 2.56 eV along a, 2.53 eV along b and 2.63 eV along c.", "Up to 10 eV, the mean ε₂, smoothed by 0.1 eV, has 5 peaks, of which the lowest in energy and the most prominent are 1.3 at 3.3 eV, 4.9 at 5.9 eV, 4.9 at 7.0 eV and 5.8 at 8.3 eV.", "The mean index rises by 0.1075 from 656 to 486 nm, for an Abbe number of 10.4, which doesn't count, since the crystal absorbs at or near those wavelengths.", "Sunlight (AM1.5G) offers 7.2 mA/cm² above the band gap of 2.42 eV, of which a film 500 nm thick on a mirror, with no reflection at its front, absorbs 4.0 by direct transitions. With only the radiative loss of a perfect absorber with that gap, a film's efficiency would be 7.8%. That is as uncertain as the absorption near the edge.", "The shift exceeds the gap that it corrects, so the strength of the absorption near the edge is uncertain. Where that absorption is strong, the index is uncertain too, even at long wavelengths. In a magnet one shift for all transitions is crude, and those within an ion's own shell, which colour many such crystals, are missing. With uranium, spin–orbit coupling could lower the edge by anything from almost nothing to about 1.2 eV, and no value from this spectrum is corrected for that. If p, d or f levels of uranium form a band edge, spin–orbit coupling mixes them, which can brighten a weak or forbidden transition, though not one that parity forbids, and can shrink the spread between polarisations. r²SCAN+rVV10 misplaces the f levels of Ce and uranium, so the transitions from or to them are unreliable.", "The order of its spins splits polarisations that the given structure makes alike, so the spread of the onsets is unsure, and the birefringence may owe something to that order.", "The remaining notes are on the crystal's structure and ground state.", "The magnetic order is undecided, since the runs disagree on how the lowest states rank."]}, "run_times": {"this_property": ["HSE06 single point with band energies, 2 runs (14 atoms, 16 k-points, bands at 3 k-points, spin-polarised): 5.6 to 17 min each on 16 vCPUs (Intel Xeon).", "PBEsol+U single point, with its SCF unconverged (14 atoms, 9 k-points, spin-polarised): 4.5 min on 4 vCPUs (Intel Xeon).", "PBEsol+U single point, 2 runs (14 atoms, 9 k-points, spin-polarised): 27 s to 6.3 min each on 4 vCPUs (Intel Xeon).", "PBEsol+U search for the lowest filling of the orbitals (14 atoms, 9 k-points, spin-polarised, light settings): 4.6 min on 4 vCPUs (Intel Xeon).", "r²SCAN+rVV10 single point with independent-particle optics, 2 runs (14 atoms, 108 k-points, spin-polarised): 9.0 min (1 k-point for the optics, 67 empty bands) and 33 min (124 empty bands, k·p interpolation between the k-points) on 16 vCPUs (Intel Xeon).", "Together these used 18 vCPU-hours."]}}